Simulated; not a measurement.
{"formula": "CsLiF2", "space_group": "C2/c", "property": "effective masses", "method": {"name": "r²SCAN without spin–orbit coupling or phonons, as the bare bands' conductivity masses, averaged over each edge's carriers at 300 K", "program": "The DFT code and BoltzTraP2 26.3.1", "known_error": "We have no test on bands as narrow as its holes', whose masses depend strongly on the functional, and whose real carriers often hop as small polarons, while in our tests the electrons' masses of 12 semiconductors were 8% off HSE06's."}, "notes": ["A carrier's mass is the harmonic mean over directions.", "The distance to the next band is the least at one k-point, among the states within 0.1 eV of the edge.", "Values are capped at 50 mₑ. A heavier mass is only rough, and the interpolation's noise can make it far too light.", "Coordinates of k are in the reciprocal axes of the conventional cell.", "The remaining notes are on the crystal's structure and ground state.", "The gap of a halide in r²SCAN is typically 25 to 35% too narrow, by our tests."], "values": {"electron_mass_mₑ": 0.51, "electron_masses_by_direction_mₑ": {"along b": 0.48, "at 10° from [101]": 0.53, "at 24° from a": 0.54}, "electron_density_of_states_mass_mₑ": 0.51, "effective_density_of_conduction_states_at_300_K_per_cm3": 9e+18, "conduction_bottom_at": "Γ", "distance_to_the_next_conduction_band_eV": 0.57, "hole_mass_mₑ": 9.5, "hole_masses_by_direction_mₑ": {"at 13° from c": 5.5, "at 13° from the normal to the bc plane": 8.4, "along b": "over 50"}, "hole_density_of_states_mass_mₑ": 17, "effective_density_of_valence_states_at_300_K_per_cm3": 1.8e+21, "valence_top_at": "near k = (0.21, 0.88, 0.04)", "distance_to_the_next_valence_band_eV": 0.0}, "structure": {"cell": {"a": 5.999, "b": 11.65, "c": 8.116, "beta": 93.58}, "sites": [["Cs", "8f", 0.239, 0.0919, 0.4305], ["Li", "8f", 0.2466, 0.2005, 0.8613], ["F", "4e", 0, 0.3219, 0.25], ["F", "4e", 0, 0.8637, 0.25], ["F", "8f", 0.2264, 0.356, 0.9231]], "relaxed_in": "r²SCAN", "starting_structure": "a measured one from the Crystallography Open Database"}, "ground_state": {"method": "r²SCAN", "program": "dft", "energy_above_hull_meV_per_atom": 0, "magnetic_order": "none"}, "notes_on_the_results": {"notes": ["Holes, whose edge lies at a point near k = (0.21, 0.88, 0.04): 5.53 mₑ at 13° from c, 8.42 at 13° from the normal to the bc plane and 60 along b, with a harmonic mean of 9.48. Their density-of-states mass, with all bands and valleys, is 17.4 mₑ. At the edge's own wavevector, the next band lies 0.05 eV lower. Among the states within 0.1 eV of the edge, that vertical distance falls to zero."]}, "run_times": {"this_property": ["r²SCAN single point with band energies, 5 runs (16 atoms, 45 k-points): from 7 s (bands at 64 k-points) to 19 s (bands at 320 k-points) on 16 vCPUs, summing to 67 s.", "r²SCAN single point with band energies (16 atoms, 45 k-points, bands at 1 k-point): 8 s on 4 vCPUs (AMD EPYC).", "BoltzTraP2, band interpolation and Boltzmann transport (16 atoms, 15 bands, 576 irreducible k-points): 6 s on 4 vCPUs (AMD EPYC).", "Together these used 19 vCPU-minutes."]}}